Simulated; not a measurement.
{"formula": "Rh2MnGe", "space_group": "I4/mmm", "property": "relaxed structure and ground state", "method": {"name": "vdW-DF-cx", "program": "VASP 6.6.1", "in_general": "The crystal is relaxed with density functional theory in VASP, a plane-wave PAW code, using vdW-DF-cx, a nonlocal van der Waals functional, with spin. DFT starts from a learned potential's guess (PET-MAD or PET-OMat) where that lies near the starting structure, and from the starting structure too where the guess goes far. A few collinear magnetic orders are tried wherever a moment survives, and the relaxation keeps the starting symmetry unless such an order lowers it. All this is at 0 K, for perfectly ordered crystals, without zero-point energy, spin–orbit coupling or a Hubbard U. VASP gives the energies, forces and stresses, and our own optimiser moves the atoms and the cell, with the stress corrected for the finite cutoff.", "caveats": ["This functional's exchange is a GGA's, which makes a magnetic insulator's gap far too narrow, or closes it. In our test rev-vdW-DF2 gave NiCl₂ 1.0 eV, where HSE06 gave 4.2."]}, "notes": ["This functional's exchange is a GGA's, which makes a magnetic insulator's gap far too narrow, or closes it. In our test rev-vdW-DF2 gave NiCl₂ 1.0 eV, where HSE06 gave 4.2."], "values": {"volume_Å3_per_atom": 13.45, "density_g_per_cm3": 10.29, "formation_energy_eV_per_atom": -0.44, "band_gap_eV": 0.0, "magnetic_order": "antiferromagnetic", "net_spin_moment_μB_per_formula_unit": 0.0, "largest_atomic_spin_moment_μB": 3.48}, "structure": {"cell": {"a": 3.998, "c": 6.734}, "sites": [["Rh", "4d", 0, 0.5, 0.25], ["Mn", "2a", 0, 0, 0], ["Ge", "2b", 0, 0, 0.5]], "relaxed_in": "vdW-DF-cx", "starting_structure": "a calculated one from the Materials Project", "before_relaxation": {"space_group": "Fm-3m", "cell": {"a": 6.041}, "sites": [["Rh", "8c", 0.25, 0.25, 0.25], ["Mn", "4a", 0, 0, 0], ["Ge", "4b", 0.5, 0.5, 0.5]]}}, "notes_on_the_results": {"notes": ["Relaxed Rh₂MnGe: space group I4/mmm, 4 atoms in the primitive cell, 13.45 Å³ per atom, 10.29 g/cm³", "The crystal began in space group Fm-3m with 4 atoms in the primitive cell, and lost some of that symmetry.", "Neighbours: Rh has 4 Mn at 2.61 Å, 4 Ge at 2.61 Å and 4 Rh at 2.83 Å [cuboctahedron]. Mn has 8 Rh at 2.61 Å and 4 Ge at 2.83 Å [cuboctahedron]. Ge has 8 Rh at 2.61 Å and 4 Mn at 2.83 Å [cuboctahedron]. The shortest Mn–Mn distance is 4.00 Å and Ge–Ge 4.00 Å.", "Formation energy: −0.440 eV per atom, from fcc Rh (space group Fm-3m), antiferromagnetic fcc Mn (space group Fm-3m, not its usual form) and Ge (space group Fd-3m).", "Magnetism: antiferromagnetic, with no net moment. Spins are parallel out to 4.00 Å, and opposed in all of the Mn–Mn pairs at 4.40 Å and in none at 5.65 Å. The spins form alternating (001) layers, 3.4 Å apart. In the usual cubic axes of the undistorted crystal, they are (100) layers. The moments within atomic spheres, whose radii are about 0.4 of each atom's shortest bond and so grow with it, are Mn ±3.48, Ge ±0.04 μB.", "This is the lowest state found from six collinear starts. On the structure to which parallel spins first relaxed, rougher runs with fewer k-points give the states these energies in meV per Mn, by the share of Mn–Mn pairs that are opposed: parallel, 0; 1/4 at 4.25 Å and half at 6.01 Å, +35; 2/3 at 4.25 Å and 1/3 at 6.01 Å, +51; this order (2/3 at 4.25 Å and none at 6.01 Å), +60. With each relaxed and with the full k-points, this state lies 57 meV per Mn below parallel spins. The list leaves out further states, from +68 up.", "This order ends lower than in the list, after a relaxation that strains the crystal by up to 11.4%.", "Parallel spins gain 27 meV per Mn by a distortion that changes the crystal's symmetry, to which an opposed order led, and the comparison allows for that.", "Band gap (vdW-DF-cx): none, so it is a metal. Its electrons could fill whole bands, but these overlap the next by at least 0.95 eV. The density of states at the Fermi level, averaged over about 0.1 eV, is 0.26 per eV per atom."]}, "run_times": {"this_calculation": ["VASP, vdW-DF-cx single point, 9 runs (spin-polarised): from 26 s (4 atoms, 432 k-points, light settings) to 4.1 min (8 atoms, 392 k-points) on 16 vCPUs, summing to 14 min.", "VASP, vdW-DF-cx single point, 2 runs (16 atoms, 128 k-points, spin-polarised, light settings): 2.7 to 4.1 min each on 32 vCPUs (AMD EPYC).", "The learned potential PET-OMat, finite-difference Hessian to precondition DFT's relaxation, 6 runs: from 8 s (4 atoms) to 10 s (8 atoms) on 4 vCPUs (Intel Xeon), summing to 53 s.", "VASP, vdW-DF-cx relaxation, 6 runs (spin-polarised): from 2.0 min (4 atoms, 7×7×7 k-mesh, 3 steps) to 12 min (8 atoms, 245 k-points, 8 steps) on 16 vCPUs, summing to 35 min.", "VASP, vdW-DF-cx single point with band energies (8 atoms, 392 k-points, bands at 123 k-points, spin-polarised): 6.3 min on 16 vCPUs (AMD EPYC).", "Together these used 18 vCPU-hours."]}}